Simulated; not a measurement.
{"material": "amorphous SiO₂/largely crystalline HfO₂ with an oxide layer of 75% Gd and 25% Ba", "family": "dipole layers between amorphous silica and largely crystalline hafnia", "design": {"dopant": "Ba", "codopant": "Gd", "share": 75}, "added_cations_1e14_per_cm2": {"Ba": 1.81, "Gd": 5.44}, "method": "Learned potentials made this structure. NEP89 quenched the two films, and PET-MAD relaxed them, and then, with every mass set to 25 u, melted the middle of the stack at 5000 K, held it at 3200 K for 4.5 ps, cooled it to 1400 K in 9 ps and then to 100 K, and relaxed it. r²SCAN in VASP at 420 eV (PAW, Γ point, dipole correction) then relaxed it for up to 12 steps, towards 0.12 eV/Å. Atoms tagged 0 stayed where the potentials put them, and those tagged 2 moved as one body. A threshold shift is the vacuum step of a blank, which is the same stack with a layer of HfO₂, less this stack's. The learned potential is poor for open 4f shells, so it melted Y in place of Gd, and only the DFT relaxation tells the two apart. There Gd is trivalent, with its 4f electrons held in the core, so their levels are left out of the gap. Our DFT code has no PAW file of Eu, Gd or Yb with 4f in the core, so VASP calculated these cells. The undoped ones are our DFT code's.", "check_against_measurements": "This method missed its check: for six elements, differences between mean shifts were 0.32 V off, where 0.25 was allowed and predicting no change gives 0.44. That supports a large change's direction, and not its size. The other quantities are unchecked. No measured shift was compared for Ba. Measured with Gd alone, in other stacks: about −0.35 V from a cap of unknown dose, though +0.11 V without the gate's silicon overlayer (Caraveo-Frescas et al., Applied Physics Letters, 2012).", "limits": "There is no silicon channel, gate metal or fixed charge, and the layer was put at the interface by hand. The potentials have no explicit long-range electrostatics. PET-MAD's energies favour large dipoles more than r²SCAN's do, so it probably exaggerates differences between layers. The slab's free faces can set its gap. The melt's height is fixed by an assumed volume for each oxide, which the added thickness mostly repeats.", "note": "This is one small glass. Its step scatters from glass to glass by 0.6 to 1.2 V, depending on the layer, so only the mean of many is a prediction. A state's shares are of its weight inside VASP's PAW spheres, and another division would give other shares.", "zero_of_the_shifts": "The blank only adds HfO₂ to HfO₂, which should shift nothing, yet its vacuum step lies 0.26 ± 0.05 V from that of the stack with no layer, for an unknown cause. So the zero of these shifts is unsure by about that much, and those from the blank were mostly more negative than the measured ones.", "threshold_shift_of_all_cells_V": {"mean": -0.857, "standard_error": 0.074, "cells": 128, "mean_from_the_stack_with_no_layer": -0.592}, "r2SCAN": {"vacuum_step_hafnia_less_silica_eV": -1.921, "slab_gap_eV": 3.815, "highest_filled_state_shares": {"O": 0.89, "Si": 0.0, "Hf": 0.02, "Gd": 0.09, "Ba": 0.0}, "lowest_empty_state_shares": {"O": 0.14, "Si": 0.0, "Hf": 0.86, "Gd": 0.0, "Ba": 0.0}, "threshold_shift_V": -0.465, "largest_force_left_eV_per_angstrom": 0.232, "dopants": {"Ba": {"effective_coordination_number": 6.19, "oxygen_bond_angstrom": 2.788, "share_of_its_oxygens_on_Si": 1.0, "share_of_its_oxygens_on_Hf": 0.08}, "Gd": {"effective_coordination_number": 5.31, "oxygen_bond_angstrom": 2.297, "share_of_its_oxygens_on_Si": 0.54, "share_of_its_oxygens_on_Hf": 0.5}}, "Si_O_Si_bridges": 40, "oxygens_on_one_Si": 16, "O_O_bonds": 0}, "structure_from_the_learned_potentials": {"cell_angstrom": [10.5, 10.5, 29.0], "elements": "O Si Si Si O O O Si O O O Si Si O Si O Si Si Si O Si O O Si O O O Si Si O O O O O Si O O Si O O Si O O O O Si O O Si O O O O Si O Si O O O Si Si O O Si O O O O O O O O Hf O O Hf O O O O Hf O O Hf Hf O Hf O O O Hf O Hf O O O O O Hf O Hf O O O Hf O O Hf O O Hf Hf O O Hf O O O O Hf Hf O O O O Hf O Hf O O Hf O O O Hf O O O Hf O Hf O O Hf O Gd O Gd Gd O O O O O Gd Gd Gd O Ba O O O Ba", "tags": "1110001111100100011011100101100111000101100000110010101100000111001000012121221112122112221111122121211122121111212222112211112222121122222211211111111111111111111", "positions_angstrom": [[1.415, 3.463, 14.11], [1.002, 5.059, 13.71], [6.366, 7.449, 9.201], [1.159, 3.825, 5.986], [6.919, 7.622, 6.002], [6.469, 1.469, 6.223], [10.205, 4.154, 9.92], [9.787, 4.192, 11.48], [9.58, 2.746, 12.188], [8.175, 0.492, 11.434], [8.043, 10.08, 15.658], [8.874, 3.632, 6.311], [10.361, 4.846, 8.487], [1.731, 9.002, 13.108], [3.841, 4.795, 5.79], [1.033, 4.197, 7.573], [7.846, 0.888, 6.9], [8.224, 1.311, 9.921], [4.487, 9.911, 10.057], [4.77, 3.497, 5.391], [7.129, 5.919, 11.921], [1.198, 10.268, 10.756], [6.992, 0.324, 17.913], [8.081, 8.376, 6.886], [1.217, 0.791, 8.223], [8.545, 5.125, 11.845], [1.856, 8.238, 7.404], [6.614, 10.255, 16.474], [0.404, 0.053, 9.393], [8.982, 2.022, 6.605], [10.392, 9.069, 8.855], [0.613, 4.914, 12.126], [5.397, 8.517, 9.989], [7.26, 6.957, 13.179], [2.26, 1.358, 7.12], [3.602, 4.779, 7.389], [3.718, 9.927, 8.613], [2.132, 10.125, 12.073], [2.317, 4.683, 5.197], [7.525, 2.688, 10.266], [2.697, 2.506, 13.482], [7.567, 8.204, 8.445], [1.594, 2.268, 5.971], [10.159, 4.002, 5.36], [4.715, 6.122, 5.468], [6.066, 3.047, 6.274], [10.31, 5.431, 14.717], [5.338, 0.665, 10.55], [0.318, 7.854, 7.879], [0.245, 6.421, 8.653], [10.377, 9.254, 15.497], [8.157, 9.908, 6.344], [2.221, 6.083, 13.81], [4.162, 3.597, 8.331], [9.826, 1.195, 9.716], [8.523, 1.599, 12.67], [7.372, 3.883, 5.75], [3.384, 2.216, 7.932], [7.768, 0.681, 8.486], [3.17, 9.232, 7.237], [5.41, 7.195, 6.478], [4.185, 3.903, 9.881], [6.964, 6.616, 10.429], [9.565, 0.154, 15.286], [5.585, 6.609, 7.993], [2.811, 0.039, 6.344], [3.563, 9.579, 11.392], [9.612, 7.793, 6.758], [8.996, 4.578, 7.634], [4.389, 8.449, 6.546], [5.712, 3.369, 7.846], [9.373, 0.718, 13.781], [4.145, 10.369, 23.374], [4.411, 0.01, 18.044], [5.617, 10.37, 21.989], [2.463, 3.35, 19.279], [2.852, 8.626, 23.746], [8.137, 6.868, 21.794], [5.882, 8.832, 16.363], [7.271, 8.567, 20.068], [7.929, 10.498, 19.618], [8.141, 3.369, 21.796], [9.445, 10.013, 18.282], [4.145, 3.369, 23.376], [6.729, 5.122, 22.28], [6.794, 5.106, 20.134], [0.872, 6.112, 18.691], [5.612, 6.87, 21.987], [0.046, 1.619, 23.797], [0.046, 8.62, 23.799], [3.671, 1.091, 16.475], [7.421, 3.282, 18.242], [0.413, 0.966, 18.496], [4.136, 4.694, 19.396], [1.607, 1.655, 20.167], [2.892, 10.37, 21.788], [5.293, 8.618, 23.802], [2.566, 7.125, 18.897], [9.397, 3.369, 23.377], [5.208, 6.85, 18.254], [1.479, 5.124, 22.275], [1.688, 9.931, 18.874], [1.936, 4.64, 17.568], [9.93, 7.597, 19.169], [1.482, 1.621, 22.273], [0.361, 6.872, 21.984], [0.634, 7.085, 16.864], [6.732, 1.619, 22.282], [4.867, 3.028, 17.422], [3.452, 2.2, 14.864], [3.311, 0.13, 19.721], [8.038, 6.708, 19.458], [5.617, 3.37, 21.99], [5.719, 0.87, 15.697], [1.481, 8.622, 22.272], [0.366, 10.371, 21.983], [0.044, 5.121, 23.799], [5.29, 5.121, 23.803], [10.448, 3.063, 18.404], [5.646, 3.243, 19.326], [9.395, 6.87, 23.376], [8.143, 10.363, 21.796], [2.188, 1.894, 17.634], [6.833, 1.71, 20.217], [10.21, 1.258, 16.292], [4.204, 8.52, 17.415], [2.89, 3.372, 21.792], [9.4, 10.367, 23.376], [8.104, 5.122, 23.75], [8.106, 1.622, 23.751], [9.655, 8.304, 17.261], [2.85, 5.126, 23.746], [6.062, 4.965, 15.715], [3.512, 7.152, 16.146], [6.731, 8.62, 22.28], [2.886, 6.879, 21.79], [0.365, 3.372, 21.984], [2.854, 1.622, 23.745], [4.142, 6.871, 23.375], [5.294, 1.619, 23.802], [4.165, 6.796, 19.969], [9.428, 1.37, 19.916], [8.104, 8.619, 23.753], [8.812, 3.315, 19.641], [4.088, 2.052, 19.797], [6.702, 2.936, 16.061], [3.017, 9.754, 16.028], [4.222, 5.277, 16.925], [1.834, 8.03, 15.021], [4.238, 8.78, 19.905], [7.075, 2.033, 13.223], [5.881, 4.934, 12.072], [2.224, 1.097, 12.795], [9.443, 5.224, 19.463], [7.968, 5.85, 15.232], [0.2, 3.493, 16.207], [5.598, 2.842, 11.345], [8.616, 3.855, 15.781], [3.404, 5.749, 11.473], [1.554, 4.936, 20.204], [8.14, 6.999, 17.31], [3.599, 3.322, 12.466], [6.394, 9.575, 12.837]]}, "structure_after_r2SCAN": {"cell_angstrom": [10.5, 10.5, 29.0], "elements": "O Si Si Si O O O Si O O O Si Si O Si O Si Si Si O Si O O Si O O O Si Si O O O O O Si O O Si O O Si O O O O Si O O Si O O O O Si O Si O O O Si Si O O Si O O O O O O O O Hf O O Hf O O O O Hf O O Hf Hf O Hf O O O Hf O Hf O O O O O Hf O Hf O O O Hf O O Hf O O Hf Hf O O Hf O O O O Hf Hf O O O O Hf O Hf O O Hf O O O Hf O O O Hf O Hf O O Hf O Gd O Gd Gd O O O O O Gd Gd Gd O Ba O O O Ba", "tags": "1110001111100100011011100101100111000101100000110010101100000111001000012121221112122112221111122121211122121111212222112211112222121122222211211111111111111111111", "positions_angstrom": [[1.376, 3.099, 13.968], [0.984, 4.703, 13.628], [6.393, 7.404, 9.185], [1.159, 3.825, 5.986], [6.919, 7.622, 6.002], [6.469, 1.469, 6.223], [10.137, 4.107, 9.882], [9.726, 4.05, 11.44], [9.543, 2.609, 12.174], [8.092, 0.413, 11.364], [7.915, 9.774, 15.252], [8.874, 3.632, 6.311], [10.361, 4.846, 8.487], [1.719, 8.62, 12.877], [3.841, 4.795, 5.79], [1.033, 4.197, 7.573], [7.846, 0.888, 6.9], [8.235, 1.284, 9.911], [4.51, 9.836, 10.03], [4.77, 3.497, 5.391], [7.104, 5.832, 11.846], [1.275, 10.242, 10.722], [6.95, -0.06, 17.572], [8.081, 8.376, 6.886], [1.217, 0.791, 8.223], [8.512, 5.001, 11.897], [1.856, 8.238, 7.404], [6.548, 9.809, 16.171], [0.426, 0.036, 9.394], [8.982, 2.022, 6.605], [10.392, 9.069, 8.855], [0.605, 4.706, 12.046], [5.436, 8.462, 9.975], [7.188, 6.869, 13.093], [2.26, 1.358, 7.12], [3.602, 4.779, 7.389], [3.718, 9.927, 8.613], [2.162, 9.882, 12.023], [2.317, 4.683, 5.197], [7.573, 2.682, 10.266], [2.737, 2.245, 13.432], [7.567, 8.204, 8.445], [1.594, 2.268, 5.971], [10.159, 4.002, 5.36], [4.715, 6.122, 5.468], [6.066, 3.047, 6.274], [10.257, 5.051, 14.586], [5.334, 0.605, 10.511], [0.318, 7.854, 7.879], [0.245, 6.421, 8.653], [10.226, 8.786, 15.286], [8.157, 9.908, 6.344], [2.253, 5.658, 13.801], [4.162, 3.597, 8.331], [9.839, 1.151, 9.76], [8.537, 1.413, 12.637], [7.372, 3.883, 5.75], [3.384, 2.216, 7.932], [7.768, 0.681, 8.486], [3.17, 9.232, 7.237], [5.41, 7.195, 6.478], [4.169, 3.9, 9.875], [7.011, 6.504, 10.352], [9.494, -0.278, 15.06], [5.585, 6.609, 7.993], [2.811, 0.039, 6.344], [3.613, 9.427, 11.352], [9.612, 7.793, 6.758], [8.996, 4.578, 7.634], [4.389, 8.449, 6.546], [5.712, 3.369, 7.846], [9.457, 0.435, 13.601], [4.015, 9.798, 23.048], [4.351, -0.452, 17.77], [5.487, 9.799, 21.663], [2.332, 2.806, 19.006], [2.722, 8.056, 23.42], [8.008, 6.297, 21.468], [5.925, 8.333, 16.167], [7.135, 8.031, 19.745], [7.796, 9.972, 19.305], [8.011, 2.798, 21.469], [9.327, 9.477, 18.019], [4.015, 2.799, 23.05], [6.599, 4.551, 21.954], [6.656, 4.576, 19.845], [0.749, 5.576, 18.444], [5.482, 6.3, 21.66], [-0.084, 1.048, 23.471], [-0.084, 8.05, 23.473], [3.622, 0.669, 16.235], [7.342, 2.751, 18.002], [0.29, 0.43, 18.24], [4.013, 4.147, 19.079], [1.502, 1.075, 19.879], [2.762, 9.8, 21.462], [5.163, 8.047, 23.476], [2.429, 6.536, 18.7], [9.267, 2.798, 23.051], [5.121, 6.312, 17.974], [1.349, 4.553, 21.948], [1.593, 9.398, 18.527], [1.786, 4.129, 17.311], [9.798, 7.062, 18.937], [1.352, 1.051, 21.947], [0.231, 6.302, 21.658], [0.593, 6.624, 16.672], [6.602, 1.049, 21.956], [4.809, 2.44, 17.166], [3.54, 2.104, 14.827], [3.196, -0.391, 19.409], [7.905, 6.166, 19.167], [5.487, 2.8, 21.663], [5.569, 0.315, 15.347], [1.351, 8.051, 21.946], [0.236, 9.8, 21.657], [-0.086, 4.55, 23.473], [5.16, 4.55, 23.476], [10.403, 2.522, 18.226], [5.538, 2.69, 19.024], [9.265, 6.299, 23.05], [8.013, 9.793, 21.47], [2.091, 1.375, 17.379], [6.67, 1.118, 19.917], [10.121, 0.764, 16.134], [4.24, 8.047, 17.186], [2.76, 2.801, 21.466], [9.27, 9.797, 23.049], [7.974, 4.551, 23.424], [7.976, 1.051, 23.425], [9.588, 7.77, 17.057], [2.72, 4.555, 23.419], [5.952, 4.489, 15.413], [3.47, 6.744, 15.947], [6.601, 8.049, 21.953], [2.756, 6.308, 21.464], [0.235, 2.801, 21.658], [2.724, 1.052, 23.419], [4.012, 6.301, 23.048], [5.164, 1.049, 23.476], [4.06, 6.229, 19.661], [9.285, 0.822, 19.634], [7.974, 8.049, 23.426], [8.729, 2.783, 19.37], [3.962, 1.521, 19.508], [6.621, 2.443, 15.712], [3.029, 9.345, 15.724], [4.06, 4.745, 16.556], [1.767, 7.663, 14.859], [4.123, 8.24, 19.522], [7.129, 1.842, 13.306], [5.846, 4.857, 12.007], [2.318, 0.746, 12.922], [9.31, 4.692, 19.147], [7.874, 5.43, 14.983], [0.109, 3.023, 16.007], [5.568, 2.755, 11.274], [8.539, 3.408, 15.561], [3.348, 5.663, 11.48], [1.406, 4.362, 19.923], [8.062, 6.495, 17.055], [3.555, 3.069, 12.358], [6.308, 9.404, 12.81]]}, "run_times": ["melt and quench of 2 cells with the learned potential PET-MAD, 64 runs (163 atoms): 2,073 to 5,103 s each on 4 vCPUs (AMD EPYC, Intel Xeon).", "r²SCAN relaxation in VASP, 128 runs (163 atoms): 1,079 to 4,768 s each on 16 vCPUs (AMD EPYC, Intel Xeon).", "HSE06 single point in VASP, 4 runs (163 atoms): 1,829 to 2,457 s each on 16 vCPUs (AMD EPYC, Intel Xeon)."]}